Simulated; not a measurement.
{"formula": "Ta3TeI3Br4", "space_group": "P3m1", "property": "effective masses", "method": {"name": "r²SCAN+rVV10 without spin–orbit coupling or phonons, as the bare bands' conductivity masses, averaged over each edge's carriers at 300 K", "program": "The DFT code and BoltzTraP2 26.3.1", "known_error": "We have no test on bands as narrow as its holes', whose masses depend strongly on the functional, and whose real carriers often hop as small polarons, while in our tests the electrons' masses of 12 semiconductors were 8% off HSE06's."}, "notes": ["A carrier's mass is the harmonic mean over directions.", "The distance to the next band is the least at one k-point, among the states within 0.1 eV of the edge.", "Spin–orbit coupling on its heavy atoms can change the masses markedly.", "Coordinates of k are in the reciprocal axes of the conventional cell."], "caution": "Some of these results are doubtful; see the notes after them.", "structure": {"cell": {"a": 7.406, "c": 6.796}, "sites": [["Ta", "3d", 0.1314, 0.8686, 0], ["Te", "1a", 0, 0, 0.3097], ["I", "3d", 0.502, 0.498, 0.2282], ["Br", "1b", "1/3", "2/3", 0.8003], ["Br", "3d", 0.8339, 0.1661, 0.7534]], "relaxed_in": "r²SCAN+rVV10", "starting_structure": "a calculated one, made by putting other elements into a structure from the Materials Project or the Crystallography Open Database and relaxing it with the learned potential PET-OMat"}, "values": {"electron_mass_mₑ": 1.9, "electron_masses_by_direction_mₑ": {"in the ab plane": 5.0, "along c": 0.88}, "electron_density_of_states_mass_mₑ": 4.9, "effective_density_of_conduction_states_at_300_K_per_cm3": 2.7e+20, "conduction_bottom_at": "Γ", "distance_to_the_next_conduction_band_eV": 0.96, "hole_mass_mₑ": 7.8, "hole_masses_by_direction_mₑ": {"in the ab plane": 9.4, "along c": 5.8}, "hole_density_of_states_mass_mₑ": 14, "effective_density_of_valence_states_at_300_K_per_cm3": 1.4e+21, "valence_top_at": "M", "distance_to_the_next_valence_band_eV": 0.0}, "ground_state": {"method": "r²SCAN+rVV10", "program": "dft", "energy_above_hull_meV_per_atom": 14, "magnetic_order": "none"}, "notes_on_the_results": {"notes": ["HSE06 puts the conduction bottom at M, so the electrons' masses may differ from these.", "With spin–orbit coupling the conduction bottom is at a point near k = (0.17, 0, 0), so the electrons' masses may differ from these.", "The remaining notes are on the crystal's structure and ground state.", "At its size, the gap in r²SCAN+rVV10 is typically 20 to 40% too narrow, by our tests, and can be under half the real one."]}, "run_times": {"this_property": ["r²SCAN+rVV10 single point with band energies, 5 runs (11 atoms, 5×5×5 k-mesh): from 6 s (bands at 27 k-points) to 30 s (bands at 320 k-points) on 16 vCPUs, summing to 86 s.", "BoltzTraP2, band interpolation and Boltzmann transport (11 atoms, 3 bands, 403 irreducible k-points): 3 s on 4 vCPUs (AMD EPYC).", "Together these used 23 vCPU-minutes."]}}